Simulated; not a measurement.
{"formula": "YMn2BC", "space_group": "Cm", "property": "magnetic ordering temperature, exchange couplings and magnons", "method": {"name": "r²SCAN linear response, with a classical Monte Carlo", "program": "The DFT code and UppASD 6.0.2"}, "notes": ["These values belong to the calculated collinear order, which may well not be the real one, and another order would have others.", "The spins are turned slightly, with all the electrons free to relax, and the energy is mapped on E = −Σ J e·e over pairs of unit vectors, so a positive J favours parallel spins.", "The model leaves out anisotropy, which can hold a collinear order against a small gain.", "The Curie–Weiss temperature is much rougher than an ordering temperature, and can have the wrong sign where couplings compete.", "A coupling's neighbours are the number of such pairs that an atom of its first site has, on average.", "An element's sites are numbered as they come in the structure.", "The remaining notes are on the crystal's structure and ground state.", "The crystal's structure is within 0.1 Å of space group C2/m.", "r²SCAN can give a metal moments that are too large, or that the real one lacks, and can choose the wrong order."], "caution": "Some of these results are doubtful; see the notes after them.", "values": {"curie_temperature_K": null, "mean_field_temperature_K": null, "curie_weiss_temperature_K": -502, "model_keeps_the_order": false, "magnon_bandwidth_meV": null, "mean_spins_with_what_they_induce_μB": {"Mn3": 1.35, "Mn2": 1.23, "Mn1": 2.24, "Mn4": 2.69}, "chief_couplings": [{"pair": "Mn1–Mn4", "distance_Å": 2.43, "neighbours": 2, "spins": "opposed", "J_meV": -139.8}, {"pair": "Mn3–Mn4", "distance_Å": 2.52, "neighbours": 1, "spins": "opposed", "J_meV": -4.3}, {"pair": "Mn2–Mn1", "distance_Å": 2.52, "neighbours": 1, "spins": "parallel", "J_meV": -73.6}, {"pair": "Mn3–Mn2", "distance_Å": 2.53, "neighbours": 2, "spins": "parallel", "J_meV": -17.8}, {"pair": "Mn3–Mn2", "distance_Å": 3.67, "neighbours": 1, "spins": "parallel", "J_meV": 59.1}, {"pair": "Mn3–Mn3", "distance_Å": 3.52, "neighbours": 2, "spins": "parallel", "J_meV": 28.9}, {"pair": "Mn2–Mn2", "distance_Å": 3.52, "neighbours": 2, "spins": "parallel", "J_meV": 26.8}, {"pair": "Mn1–Mn1", "distance_Å": 3.52, "neighbours": 2, "spins": "parallel", "J_meV": 56.0}, {"pair": "Mn4–Mn4", "distance_Å": 3.52, "neighbours": 2, "spins": "parallel", "J_meV": 35.1}, {"pair": "Mn3–Mn1", "distance_Å": 4.95, "neighbours": 1, "spins": "parallel", "J_meV": 12.7}]}, "structure": {"cell": {"a": 10.265, "b": 3.516, "c": 6.809, "beta": 91.47}, "sites": [["Y", "2a", 0, 0, 0], ["Y", "2a", 0.0871, 0, 0.4952], ["Mn", "2a", 0.3626, 0, 0.3123], ["Mn", "2a", 0.3716, 0, 0.6831], ["Mn", "2a", 0.7202, 0, 0.8147], ["Mn", "2a", 0.7208, 0, 0.1841], ["B", "2a", 0.2783, 0, 0.9645], ["B", "2a", 0.8153, 0, 0.5257], ["C", "2a", 0.5398, 0, 0.2498], ["C", "2a", 0.5452, 0, 0.7484]], "relaxed_in": "r²SCAN", "starting_structure": "a calculated one from the Alexandria database"}, "ground_state": {"method": "r²SCAN", "program": "dft", "energy_above_hull_meV_per_atom": 54, "magnetic_order": "ferrimagnetic"}, "notes_on_the_results": {"notes": ["In this calculation it is a metal. The moments on B2 (0.12 μB) and C2 (0.19 μB) count as induced, and not as spins. Induced moments are by Hirshfeld's partitioning.", "All of one atom's couplings add up to: Mn3 +95.2, Mn2 +62.4, Mn1 +297, Mn4 +385 meV. In such a sum each counts as positive where it favours this order. The model fades them out between 12 and 24 Å, and each sum is of the faded ones, though the chief couplings are given whole. In the model, parallel spins lie 141 meV per spin above this order, with the structure held.", "Cooled in UppASD, the model ends in another collinear order, 61 meV per spin below this order. That gain is 36.9% of the cooled state's energy. In that state the Mn2–Mn1 pairs at 2.52 Å that are parallel in this order have a mean cosine of −1.00, and the Mn3–Mn2 pairs at 2.53 Å that are parallel in this order have a mean cosine of −1.00.", "In a classical Monte Carlo (UppASD) the cooled state orders at 805 K, against 1590 K in mean field. Since that state isn't the collinear order that was calculated, neither of its temperatures is given as a value. Couplings from small turns may not hold so far from the calculated order, so they suggest only that turning some spins would lower it. In a ferrimagnet the Curie–Weiss temperature describes only the susceptibility far above the transition, and says little about the transition itself.", "The response is on a k-mesh of 750 points, with a smearing of 0.1 eV.", "A metal's distant couplings converge slowly. In our test on 142 metals of up to 16 atoms, by the force theorem, a k-mesh 1.5 times as fine, with the couplings faded out by 36 Å, changed the mean-field temperature by a median 1%. It changed those stiffnesses and magnon speeds that we would give as values by a median 3%, and one in ten by over 14%, and it reversed the order's stability against small turns in 9 of the metals.", "The remaining notes are on the crystal's structure and ground state.", "The crystal's relaxation began in space group Cmcm with 10 atoms in the primitive cell, and didn't keep that symmetry.", "Against the structure on which the magnetic orders were first compared, the lowest one's relaxation strains the crystal by up to 1.6% and shifts atoms by up to 0.23 Å."]}, "run_times": {"this_property": ["r²SCAN single point (10 atoms, 120 k-points, spin-polarised, light settings): 16 s on 4 vCPUs (AMD EPYC).", "r²SCAN single point with exchange couplings (10 atoms, 750 k-points, spin-polarised): 15 min on 16 vCPUs (Intel Xeon).", "UppASD, classical Heisenberg Monte Carlo temperature scan with the model's ground state (4 spins and 3,757 couplings per cell, supercells of some thousands of spins): 11 min on 4 vCPUs (AMD EPYC).", "Together these used 4.8 vCPU-hours."]}}